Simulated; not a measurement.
{"formula": "Ni3Cu", "space_group": "Imm2", "property": "plasma frequency and Fermi velocity", "method": {"name": "r²SCAN", "program": "The DFT code and BoltzTraP2 26.3.1", "known_error": "In our tests on 28 metals, its plasma frequencies missed the measured ones by 13% in the median and were mostly too high, most of all in the magnets Fe and FeSn, at 1.7 and 2.6 times the measured."}, "notes": ["BoltzTraP2 interpolated the bands from 766 irreducible k-points. The sums over the Fermi surface are at 300 K, without spin–orbit coupling. The plasma frequency is Drude's, unscreened. All electrons are taken to have one mean free path λ, which isn't calculated. Correlations that make electrons heavier are left out.", "These are the figures of the magnetic order that is given, and can change much with that order.", "The remaining notes are on the crystal's structure and ground state.", "r²SCAN can give a metal moments that are too large, or that the real one lacks, and can choose the wrong order."], "caution": "The crystal's structure or ground state is in some doubt; see the notes after the results.", "structure": {"cell": {"a": 2.467, "b": 8.118, "c": 4.286}, "sites": [["Ni", "2a", 0, 0, 0], ["Ni", "4d", 0, 0.2528, 0.3344], ["Cu", "2b", 0, 0.5, 0.9984]], "relaxed_in": "r²SCAN", "starting_structure": "a calculated one from the Alexandria database"}, "values": {"plasma_frequency_eV": 5.98, "rms_fermi_velocity_1e5_m_per_s": 4.39, "resistivity_times_mean_free_path_1e-16_ohm_m2": 7.68, "lowest_plasma_frequency_eV": 5.5, "highest_plasma_frequency_eV": 6.56, "resistivity_times_mean_free_path_along_best_axis_1e-16_ohm_m2": 5.93, "resistivity_times_mean_free_path_along_worst_axis_1e-16_ohm_m2": 10.3, "spin_polarisation_of_current_percent": 55}, "ground_state": {"method": "r²SCAN", "program": "dft", "energy_above_hull_meV_per_atom": 59, "magnetic_order": "ferromagnetic"}, "notes_on_the_results": {"notes": ["The plasma frequency is 6.56 eV along a, 5.83 along c and 5.50 along b, with a root mean square of 5.98.", "The resistivity times λ is 5.93 × 10⁻¹⁶ Ω m² along a, 7.99 along c and 10.3 along b, with a harmonic mean of 7.68.", "The mean plasma frequency is 5.27 eV for the majority spin and 2.82 eV for the minority spin, which add in squares. In these sums the two spins have 0.16 and 0.60 states per eV and atom, with root-mean-square velocities of 8.50 and 2.33 × 10⁵ m/s. With one relaxation time, the current's spin polarisation is 55%, in favour of the majority spin.", "The remaining notes are on the crystal's structure and ground state.", "Another structure of this formula, one from Alexandria in space group R-3m, lies 33 meV per atom below the crystal."]}, "run_times": {"this_property": ["r²SCAN single point with band energies, 3 runs (4 atoms, 5,184 k-points, spin-polarised): from 29 s (bands at 290 k-points) to 40 s (bands at 320 k-points) on 16 vCPUs (AMD EPYC), summing to 1.7 min.", "BoltzTraP2, band interpolation and Boltzmann transport, 2 runs (4 atoms, 11 bands): 34 s (290 irreducible k-points) and 38 s (766 irreducible k-points) on 4 vCPUs (AMD EPYC).", "Together these used 33 vCPU-minutes."]}}